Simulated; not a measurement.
{"material": "Fm-3m Ag(111) on P6₃/mmc Re(0001)", "family": "joints between two conductors", "design": {"substrate": "Re", "film": "Ag", "fit": 1}, "method": "One abrupt interface between two stoichiometric slabs in vacuum, at 0 K, with the film strained to the substrate. Indices are on the axes of each space group's standard setting. Each crystal was relaxed beforehand in r²SCAN+rVV10 in VASP. The learned potential PET-MAD ranked its faces and endings, and with D3 chose the arrangement, and but for magnetic metals and some other magnets set the film's thinning and inner displacements and each slab's far face, which DFT holds as they are. r²SCAN+rVV10 in our DFT code (PAW, 480 eV, dipole correction) relaxed up to 6 Å on each side of the interface, and the same atoms of each slab alone, for up to three pairs of endings. The values are those of the pair with the highest work of separation less the cost of its two cuts, which is the potential's less what the bare slabs gain in DFT.", "check_against_measurements": {"summary": "The works were compared with published values for 30 pairs. The 6 pairs of solid elements, whose values rest on estimated surface energies, were 0.27 J/m² off (root mean square), but the 24 of a metal on a carbide, nitride or boride, mostly measured as liquid drops and then raised by 28% (the median by which the solid metals' calculated surface energies exceed their liquids' measured surface tensions), were 1.3 J/m² too high on average, and their differences hardly beat predicting none (1.15 against 1.26 J/m²). The work functions of 41 faces, nearly all of elements, were 0.31 eV off, and 0.11 eV too low on average. Works between other compounds, and the distance, are unchecked. About a fifth of the library was added after this comparison: most of its magnets, ordered alloys and semimetals, every crystal of over 24 atoms, and those with Pr, Nd or a noble gas.", "properties": {"work of separation": {"bar": "missed, with an error in a change of 1.18 J/m², against a bar of 0.45 and 1.44 for predicting no change", "least_change_taken_as_resolved": "1.45 J/m²"}, "contact potential": {"bar": "missed, with an error in a change of 0.41 eV, against a bar of 0.30 and 0.82 for predicting no change", "least_change_taken_as_resolved": "0.45 eV"}}}, "warnings": ["Nothing tests how far the two crystals would react in time, or whether this interface could be grown. Other faces, endings or oxygen contents can give very different values."], "substrate": {"formula": "Re", "space_group": "P6_3/mmc", "lattice_lengths_A": [2.751, 2.751, 4.448], "face": "(0001)", "cells_in_the_ending": 1, "outer_planes_before_relaxing": "Re, Re at 2.2 Å", "bare_work_function_eV": 5.1}, "film": {"formula": "Ag", "space_group": "Fm-3m", "lattice_lengths_A": [4.083, 4.083, 4.083], "face": "(111)", "cells_in_the_ending": 1, "outer_planes_before_relaxing": "Ag, Ag at 2.4 Å", "note": "The lattice lengths are the unstrained crystal's, and the bare levels the strained film's.", "bare_work_function_eV": 4.74}, "fit": "1 cell of Ag(111) on 1 of Re(0001), with [01-1] along [11-20], in 6.6 Å² and 11 atoms; the film is strained by −4.7% and −4.7% in the plane and +3.9% along its normal", "values": {"work_of_separation_J_per_m2": 3.27, "shortest_distance_across_A": 2.91, "contact_potential_eV": -0.35}, "standard_errors": {}, "definitions": {"work_of_separation_J_per_m2": "The energy to part the interface into two relaxed slabs, with the film still strained.", "shortest_distance_across_A": "The shortest distance between an atom of the substrate and one of the film.", "contact_potential_eV": "The film's work function less the substrate's, on the bare faces that join."}, "search": ["the learned potential PET-MAD, with D3's dispersion, relaxed 32 placings, and has a work of separation of 3.64 J/m² for this one", "Re ends, before relaxing and in one cell of its face, in Re, Re at 2.2 Å"], "other_endings": [], "bonding": "shortest distance across 2.91 Å (Ag–Re, the film's atom first); contacts within 1.17 times their covalent radii and 0.7 Å of both atoms' shortest: Ag–Re 45.8 per nm² at 2.91–2.93 Å", "structure": {"cell_A": [[2.751, 0.0, 0.0], [-1.375, 2.382, 0.0], [0.0, 0.0, 38.4]], "symbols": "Re Re Re Re Re Re Ag Ag Ag Ag Ag", "substrate_atoms": 6, "positions_from_the_learned_potential_A": [[-0.0, 1.59, 7.6], [1.38, 0.79, 9.72], [0.0, 1.59, 11.98], [1.38, 0.79, 14.19], [0.0, 1.59, 16.46], [1.38, 0.79, 18.58], [1.36, 2.38, 30.8], [-0.02, 1.58, 28.33], [1.35, 0.79, 25.89], [-1.36, 2.38, 23.46], [0.02, 1.58, 21.04]], "relaxed_positions_A": [[-0.0, 1.59, 7.6], [1.38, 0.79, 9.72], [0.0, 1.59, 11.98], [1.38, 0.79, 14.13], [-0.01, 1.59, 16.46], [1.38, 0.79, 18.56], [1.4, 2.36, 30.8], [0.02, 1.57, 28.33], [1.39, 0.78, 25.89], [-1.36, 2.37, 23.45], [0.01, 1.58, 21.01]], "largest_force_eV_per_A": 0.006}, "run_times": ["structure search with the learned potential PET-MAD and D3 (11 atoms): 51 s on 16 vCPUs (AMD EPYC).", "r²SCAN+rVV10 relaxation of a slab in our DFT code, 3 runs (5 to 11 atoms): 10 to 43 s each on 16 vCPUs (AMD EPYC).", "r²SCAN+rVV10 single point of a slab in our DFT code, 3 runs (5 to 11 atoms): 9 to 19 s each on 16 vCPUs (AMD EPYC)."]}